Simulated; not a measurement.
{"formula": "Co12Pt17", "space_group": "I-43m", "property": "Bader charges", "method": {"name": "r²SCAN, with Bader's analysis of the density", "program": "our DFT code", "known_error": "In our tests on over 100 crystals, our DFT code's and VASP's mean charges of an element differed by 0.01 e in the median, and by about 0.3 e at most, in perchlorates, where our DFT code's match a calculation with all the electrons."}, "notes": ["Sites are numbered by element in the order of the structure's list, and are given only where an element's atoms differ by 0.05 e or more.", "A Bader charge is not an oxidation state: in a salt it's usually smaller, and in an alloy it also counts how the atoms share the space.", "Our own script averages the atoms' charges, and gives any maximum of the density on a bond between two like atoms of a non-metal or metalloid to those atoms.", "Electrons between the atoms, as in an electride, count as an atom's unless the density has a maximum there.", "The values leave out spin–orbit coupling.", "The remaining notes are on the crystal's structure and ground state.", "r²SCAN puts the magnetic metals Cr, Fe and Co too low in energy beside many of their compounds, so one that has been made can seem unstable, most of all where that element is among its competing phases.", "r²SCAN can give a metal moments that are too large, or that the real one lacks, and can choose the wrong order."], "values": {"mean_charges_e": {"Co": 0.51, "Pt": -0.36}, "charges_of_unlike_sites_e": {"Pt1": -0.45, "Pt2": -0.4, "Pt3": -0.34}, "mean_basin_volumes_Å3": {"Co": 9.9, "Pt": 16.4}}, "structure": {"cell": {"a": 9.268}, "sites": [["Co", "24g", 0.0891, 0.0891, 0.2731], ["Pt", "2a", 0, 0, 0], ["Pt", "8c", 0.331, 0.331, 0.331], ["Pt", "24g", 0.1467, 0.1467, 0.5363]], "relaxed_in": "r²SCAN", "starting_structure": "a calculated one from the Alexandria database"}, "ground_state": {"method": "r²SCAN", "program": "our DFT code", "energy_above_hull_meV_per_atom": 67, "magnetic_order": "ferromagnetic"}, "run_times": {"this_property": ["Our DFT code, r²SCAN single point with Bader charges (29 atoms, 6×6×6 k-mesh, spin-polarised): 89 s on 16 vCPUs (AMD EPYC)."]}}